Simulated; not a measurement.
{"formula": "Ba5Bi3", "space_group": "P6_3/mcm", "property": "Raman spectrum", "method": {"name": "harmonic modes at Γ, from force constants by displacements in r²SCAN+rVV10", "program": "The DFT code, with our own scripts for the modes and their symmetries", "known_error": "In our tests on 11 magnets with a gap, ten of them with a U, half of 62 measured Raman lines were met within 1.2%, and nine in ten within 3.8%."}, "notes": ["Only a few kinds of bond are examined in naming a mode's motion, so it may also stretch others.", "Scattering by magnons is left out.", "The vibrations are calculated without spin–orbit coupling, which can shift them with such heavy atoms.", "The remaining notes are on the crystal's structure and ground state.", "Without spin–orbit coupling, the gap in r²SCAN+rVV10 of a compound of Pb, Bi or Po can be far wider than the real one, as it is in PbTe and Bi₂Te₃.", "With spin–orbit coupling a gap in r²SCAN+rVV10 is usually too narrow, so it needn't be nearer the real one than the gap without.", "r²SCAN+rVV10 can choose the wrong magnetic order, or give one to a crystal that really has none."], "caution": "Some of these results are doubtful; see the notes after them.", "values": {"lines_allowed_by_symmetry": 10, "strongest_line_cm-1": null, "strongest_line_percent_of_area": null, "strongest_line_efficiency_1e-9_per_cm_per_sr": null, "total_efficiency_1e-9_per_cm_per_sr": null, "lines": [{"frequency_cm-1": 15, "symmetry": "E1g", "kinetic_energy_and_motion": "Ba 87%"}, {"frequency_cm-1": 47, "symmetry": "E1g", "kinetic_energy_and_motion": "Ba 50%, Bi 50%"}, {"frequency_cm-1": 47, "symmetry": "E2g", "kinetic_energy_and_motion": "Ba 61%, Bi 39%"}, {"frequency_cm-1": 52, "symmetry": "E2g", "kinetic_energy_and_motion": "Ba 79%, Bi 21%"}, {"frequency_cm-1": 68, "symmetry": "A1g", "kinetic_energy_and_motion": "Bi 75%, Ba 25%"}, {"frequency_cm-1": 70, "symmetry": "E1g", "kinetic_energy_and_motion": "Ba 63%, Bi 37%; stretches Ba–Bi"}, {"frequency_cm-1": 75, "symmetry": "E2g", "kinetic_energy_and_motion": "Bi 96%"}, {"frequency_cm-1": 87, "symmetry": "E2g", "kinetic_energy_and_motion": "Ba 69%, Bi 31%; stretches Ba–Bi"}, {"frequency_cm-1": 93, "symmetry": "A1g", "kinetic_energy_and_motion": "Ba 75%, Bi 25%"}, {"frequency_cm-1": 112, "symmetry": "E2g", "kinetic_energy_and_motion": "Ba 86%; stretches Ba–Bi"}], "optical_modes_by_where_symmetry_allows_them": {"Raman": "2A1g + 3E1g + 5E2g", "infrared": "2A2u + 4E1u", "neither Raman nor infrared": "3A2g + B1g + 3B1u + 2B2g + 2B2u + 3E2u"}}, "structure": {"cell": {"a": 10.195, "c": 7.842}, "sites": [["Ba", "4d", "1/3", "2/3", 0], ["Ba", "6g", 0.2544, 0, 0.25], ["Bi", "6g", 0.6092, 0, 0.25]], "relaxed_in": "r²SCAN+rVV10", "starting_structure": "a calculated one from the Materials Project"}, "ground_state": {"method": "r²SCAN+rVV10", "program": "dft", "energy_above_hull_meV_per_atom": 0, "magnetic_order": "ferromagnetic", "kind_of_order_is_decided_in_this_method": false}, "notes_on_the_results": {"notes": ["Those differ slightly, which adds to the error of any difference between the runs, and can by itself fail a check.", "The lines' areas aren't calculated. The DFT code gives a magnet's only in a GGA, and in PBEsol without a U this one has no gap, or almost none.", "The lowest frequency is too near zero to tell whether the crystal would distort, since for such a vibration a real one under 20 cm⁻¹ can't be told from an imaginary one.", "A separate calculation of its harmonic spectrum, by frozen waves, found no imaginary mode at its own wavevectors.", "The remaining notes are on the crystal's structure and ground state.", "The magnetic order is undecided, since a rougher run with opposed spins, which are slight within the atomic spheres, ended near or below parallel spins and wasn't followed up."]}, "run_times": {"this_property": ["r²SCAN+rVV10 finite-difference Γ-point phonons with their ground state (16 atoms, 80 k-points, spin-polarised): 5.0 min on 16 vCPUs (Intel Xeon).", "r²SCAN+rVV10 finite-difference Γ-point phonons with their ground state (16 atoms, 288 k-points, spin-polarised): 32 min on 16 vCPUs (Intel Xeon).", "PBEsol single point (16 atoms, 3×3×3 k-mesh, spin-polarised): 13 s on 4 vCPUs (AMD EPYC).", "Together these used 9.9 vCPU-hours."]}}